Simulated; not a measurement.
{"material": "amorphous SiO₂/largely crystalline HfO₂ with an oxide layer of 75% Mg and 25% Ga", "family": "dipole layers between amorphous silica and largely crystalline hafnia", "design": {"dopant": "Ga", "codopant": "Mg", "share": 75}, "added_cations_1e14_per_cm2": {"Ga": 1.81, "Mg": 5.44}, "method": "Learned potentials made this structure. NEP89 quenched the two films, and PET-MAD relaxed them, and then, with every mass set to 25 u, melted the middle of the stack at 5000 K, held it at 3200 K for 4.5 ps, cooled it to 1400 K in 9 ps and then to 100 K, and relaxed it. r²SCAN at 500 eV (PAW, Γ point, dipole correction) then relaxed it for up to 12 steps, towards 0.12 eV/Å. Atoms tagged 0 stayed where the potentials put them, and those tagged 2 moved as one body. The undoped stacks' and crystalline oxides' values were calculated beforehand in the DFT code, with the same PAW files. A threshold shift is the vacuum step of a blank, which is the same stack with a layer of HfO₂, less this stack's.", "check_against_measurements": "This method missed its check: for six elements, differences between mean shifts were 0.32 V off, where 0.25 was allowed and predicting no change gives 0.44. That supports a large change's direction, and not its size. The other quantities are unchecked. No measured shift was compared for Ga.", "limits": "There is no silicon channel, gate metal or fixed charge, and the layer was put at the interface by hand. The potentials have no explicit long-range electrostatics. PET-MAD's energies favour large dipoles more than r²SCAN's do, so it probably exaggerates differences between layers. The slab's free faces can set its gap. The melt's height is fixed by an assumed volume for each oxide, which the added thickness mostly repeats.", "note": "This is one small glass. Its step scatters from glass to glass by 0.6 to 1.2 V, depending on the layer, so only the mean of many is a prediction. A state's shares are as the DFT code divides it among the atoms, and another division would give other shares.", "zero_of_the_shifts": "The blank only adds HfO₂ to HfO₂, which should shift nothing, yet its vacuum step lies 0.26 ± 0.05 V from that of the stack with no layer, for an unknown cause. So the zero of these shifts is unsure by about that much, and those from the blank were mostly more negative than the measured ones. This layer's mean shift is negative from the blank and positive from the stack with no layer, so the calculation doesn't show which way it moves a threshold.", "threshold_shift_of_all_cells_V": {"mean": -0.257, "standard_error": 0.077, "cells": 128, "mean_from_the_stack_with_no_layer": 0.007}, "r2SCAN": {"vacuum_step_hafnia_less_silica_eV": -1.993, "slab_gap_eV": 3.103, "highest_filled_state_shares": {"O": 0.95, "Si": 0.03, "Hf": 0.0, "Ga": 0.0, "Mg": 0.01}, "lowest_empty_state_shares": {"O": 0.4, "Si": 0.0, "Hf": 0.6, "Ga": 0.0, "Mg": 0.0}, "threshold_shift_V": -0.01, "largest_force_left_eV_per_angstrom": 0.089, "dopants": {"Ga": {"effective_coordination_number": 4.32, "oxygen_bond_angstrom": 1.887, "share_of_its_oxygens_on_Si": 0.62, "share_of_its_oxygens_on_Hf": 0.5}, "Mg": {"effective_coordination_number": 3.96, "oxygen_bond_angstrom": 1.987, "share_of_its_oxygens_on_Si": 0.68, "share_of_its_oxygens_on_Hf": 0.53}}, "Si_O_Si_bridges": 40, "oxygens_on_one_Si": 16, "O_O_bonds": 0}, "structure_from_the_learned_potentials": {"cell_angstrom": [10.5, 10.5, 29.0], "elements": "O O Si O Si Si Si O O O O Si O O O O O O O Si O Si O Si O Si Si O O Si O Si O O O O O Si O O Si O Si Si O O Si O O O O Si Si O O O Si O Si O O O O O O O O Si O Si Si O Hf O O Hf O Hf O O Hf O Hf O O O O O Hf Hf O O Hf O O O O Hf O O Hf O O O O O O O Hf Hf O O O O Hf O Hf O Hf Hf O O Hf Hf Hf O O Hf O O Hf O Hf O O O O Hf O Hf O O O O O O O Ga O Ga O Mg Mg Mg O O Mg Mg O Mg O", "tags": "01110001101101101001010101101101101111000100010111111011000110001001110122111111122221211221121121211211112212212122222112221121222221112211212111111111111111111", "positions_angstrom": [[1.367, 3.552, 9.293], [10.432, 4.782, 11.007], [6.93, 4.795, 9.84], [4.051, 4.565, 12.23], [2.68, 0.043, 7.498], [1.785, 3.06, 7.796], [7.221, 2.867, 6.182], [7.671, 9.075, 12.079], [9.814, 8.518, 13.875], [1.906, 1.447, 7.73], [5.552, 10.351, 10.998], [3.616, 8.131, 12.532], [5.672, 4.278, 8.885], [2.983, 5.515, 18.662], [4.658, 6.928, 13.016], [3.459, 10.0, 8.844], [0.228, 1.315, 15.54], [0.466, 3.497, 6.871], [2.461, 7.602, 8.823], [1.738, 1.234, 16.185], [6.526, 1.433, 5.78], [2.563, 4.078, 15.788], [8.234, 2.994, 7.534], [7.125, 10.109, 10.841], [9.153, 5.465, 6.804], [5.361, 5.506, 12.501], [7.226, 1.088, 14.912], [6.089, 9.77, 7.014], [8.276, 9.447, 20.133], [4.33, 0.346, 12.001], [8.081, 5.749, 9.122], [0.538, 8.599, 12.74], [1.574, 5.377, 12.93], [5.876, 3.805, 6.394], [9.085, 2.697, 12.735], [0.353, 10.173, 12.38], [6.218, 5.58, 11.106], [0.717, 3.419, 10.708], [10.291, 7.312, 8.117], [7.688, 7.738, 7.592], [4.943, 3.433, 7.705], [8.414, 4.238, 15.511], [8.811, 6.591, 7.925], [9.366, 3.856, 6.651], [3.839, 0.305, 6.35], [3.694, 8.104, 10.94], [5.399, 0.698, 6.746], [1.811, 3.064, 11.858], [9.338, 5.482, 13.274], [6.367, 4.962, 13.683], [4.397, 9.46, 13.083], [0.082, 5.759, 12.309], [8.303, 9.07, 13.606], [5.242, 8.067, 8.804], [7.744, 3.533, 10.538], [7.42, 8.346, 14.77], [3.756, 8.474, 9.375], [8.5, 3.417, 5.262], [6.584, 8.789, 8.182], [4.733, 1.624, 12.816], [2.101, 8.237, 13.15], [1.533, 9.385, 7.201], [3.312, 3.668, 7.495], [7.314, 9.8, 9.23], [7.978, 0.944, 11.098], [0.505, 9.265, 9.594], [5.182, 1.82, 7.937], [8.661, 2.369, 11.18], [5.242, 2.474, 16.288], [2.612, 4.131, 12.806], [1.046, 8.33, 8.38], [10.188, 2.145, 10.551], [8.356, 9.696, 22.204], [4.858, 0.632, 23.731], [7.925, 7.051, 18.947], [10.062, 9.274, 19.323], [9.459, 9.048, 17.426], [3.101, 3.61, 19.536], [6.909, 1.467, 19.026], [4.928, 7.191, 19.132], [10.433, 2.655, 19.621], [10.104, 5.564, 21.922], [1.352, 4.445, 22.208], [3.106, 0.308, 21.919], [3.104, 5.555, 21.913], [6.29, 6.346, 16.525], [10.106, 0.313, 21.911], [7.798, 1.111, 16.434], [7.886, 7.699, 16.862], [6.606, 7.031, 23.304], [1.354, 0.63, 23.732], [3.957, 4.879, 16.164], [4.335, 6.672, 17.214], [1.352, 3.072, 23.682], [0.146, 7.307, 11.82], [8.463, 4.204, 20.076], [4.851, 3.074, 23.686], [6.3, 4.184, 15.946], [3.104, 3.03, 21.726], [4.286, 2.024, 18.952], [6.61, 3.288, 19.574], [8.353, 5.884, 23.738], [4.152, 7.989, 15.763], [9.405, 6.275, 17.065], [1.198, 4.321, 20.148], [1.554, 9.527, 20.03], [10.105, 8.287, 21.725], [6.605, 8.285, 21.721], [6.368, 8.497, 19.578], [10.106, 7.034, 23.31], [4.855, 5.882, 23.727], [4.91, 4.276, 20.148], [10.106, 3.037, 21.724], [9.906, 0.855, 18.921], [3.106, 7.029, 23.301], [3.105, 8.281, 21.717], [10.107, 1.78, 23.306], [6.607, 0.312, 21.914], [6.606, 1.778, 23.309], [3.115, 0.317, 19.15], [0.448, 7.138, 19.409], [8.356, 0.63, 23.732], [1.355, 9.695, 22.203], [3.106, 1.778, 23.31], [9.5, 5.789, 19.029], [1.801, 1.931, 19.57], [8.355, 8.326, 23.677], [2.522, 7.272, 19.621], [4.854, 8.323, 23.675], [8.357, 3.072, 23.68], [4.855, 4.44, 22.207], [6.606, 5.56, 21.916], [8.356, 4.447, 22.209], [10.086, 3.923, 18.057], [6.77, 4.094, 17.811], [6.676, 9.134, 17.674], [1.358, 8.324, 23.676], [4.857, 9.694, 22.203], [4.228, 10.342, 17.561], [5.878, 0.904, 17.436], [1.357, 5.883, 23.733], [8.336, 0.214, 14.01], [6.6, 3.033, 21.728], [5.857, 0.225, 15.132], [2.868, 3.448, 14.281], [1.686, 0.214, 17.462], [2.741, 8.046, 17.915], [9.994, 4.677, 16.313], [2.281, 2.731, 16.692], [8.165, 4.101, 13.655], [1.205, 4.928, 15.772], [1.163, 0.155, 10.649], [4.343, 1.624, 14.652], [5.467, 8.813, 14.656], [2.782, 0.536, 15.18], [2.911, 0.325, 11.332], [9.55, 0.514, 16.992], [10.149, 1.07, 13.63], [6.978, 2.579, 14.361], [2.975, 9.378, 16.418], [4.783, 9.751, 20.093]]}, "structure_after_r2SCAN": {"cell_angstrom": [10.5, 10.5, 29.0], "elements": "O O Si O Si Si Si O O O O Si O O O O O O O Si O Si O Si O Si Si O O Si O Si O O O O O Si O O Si O Si Si O O Si O O O O Si Si O O O Si O Si O O O O O O O O Si O Si Si O Hf O O Hf O Hf O O Hf O Hf O O O O O Hf Hf O O Hf O O O O Hf O O Hf O O O O O O O Hf Hf O O O O Hf O Hf O Hf Hf O O Hf Hf Hf O O Hf O O Hf O Hf O O O O Hf O Hf O O O O O O O Ga O Ga O Mg Mg Mg O O Mg Mg O Mg O", "tags": "01110001101101101001010101101101101111000100010111111011000110001001110122111111122221211221121121211211112212212122222112221121222221112211212111111111111111111", "positions_angstrom": [[1.367, 3.552, 9.293], [10.324, 4.979, 10.84], [6.846, 4.913, 9.856], [3.789, 4.916, 12.098], [2.68, 0.043, 7.498], [1.785, 3.06, 7.796], [7.221, 2.867, 6.182], [7.547, 9.249, 12.045], [9.697, 8.703, 13.813], [1.906, 1.447, 7.73], [5.462, 10.548, 10.935], [3.467, 8.373, 12.503], [5.672, 4.278, 8.885], [2.411, 6.27, 18.563], [4.516, 7.197, 13.043], [3.459, 10.0, 8.844], [0.042, 1.883, 15.331], [0.466, 3.497, 6.871], [2.461, 7.602, 8.823], [1.518, 1.843, 16.02], [6.526, 1.433, 5.78], [2.223, 4.623, 15.691], [8.234, 2.994, 7.534], [7.031, 10.255, 10.792], [9.153, 5.465, 6.804], [5.148, 5.774, 12.415], [7.156, 1.384, 14.657], [6.089, 9.77, 7.014], [7.653, 10.19, 20.026], [4.18, 0.588, 11.858], [8.081, 5.749, 9.122], [0.36, 8.778, 12.615], [1.294, 5.659, 12.844], [5.876, 3.805, 6.394], [9.114, 2.892, 12.662], [0.206, 10.354, 12.256], [6.058, 5.779, 11.039], [0.582, 3.578, 10.647], [10.291, 7.312, 8.117], [7.688, 7.738, 7.592], [4.943, 3.433, 7.705], [7.989, 4.632, 15.428], [8.811, 6.591, 7.925], [9.366, 3.856, 6.651], [3.839, 0.305, 6.35], [3.664, 8.211, 10.936], [5.399, 0.698, 6.746], [1.609, 3.295, 11.882], [9.043, 5.632, 13.073], [6.074, 5.208, 13.634], [4.204, 9.745, 13.001], [-0.18, 5.956, 12.157], [8.206, 9.302, 13.55], [5.242, 8.067, 8.804], [7.607, 3.702, 10.654], [7.259, 8.685, 14.724], [3.756, 8.474, 9.375], [8.5, 3.417, 5.262], [6.584, 8.789, 8.182], [4.496, 1.926, 12.61], [1.924, 8.426, 13.018], [1.533, 9.385, 7.201], [3.312, 3.668, 7.495], [7.314, 9.8, 9.23], [7.881, 1.099, 11.027], [0.505, 9.265, 9.594], [5.182, 1.82, 7.937], [8.569, 2.518, 11.169], [5.148, 3.007, 16.023], [2.376, 4.463, 12.725], [1.046, 8.33, 8.38], [10.054, 2.312, 10.445], [7.694, 10.394, 22.074], [4.196, 1.33, 23.601], [7.694, 7.789, 18.932], [9.442, 9.737, 19.261], [9.103, 9.566, 17.292], [2.441, 4.338, 19.425], [6.405, 2.11, 18.803], [4.673, 7.74, 18.971], [9.806, 3.126, 19.516], [9.441, 6.262, 21.793], [0.689, 5.143, 22.078], [2.444, 1.006, 21.79], [2.442, 6.254, 21.783], [5.896, 6.969, 16.403], [9.444, 1.011, 21.782], [7.695, 1.553, 16.186], [7.567, 8.217, 16.83], [5.943, 7.73, 23.175], [0.691, 1.328, 23.602], [3.554, 5.474, 16.121], [3.908, 7.271, 17.175], [0.689, 3.77, 23.552], [-0.121, 7.511, 11.706], [7.808, 4.867, 19.96], [4.188, 3.772, 23.556], [5.951, 4.873, 15.886], [2.441, 3.728, 21.596], [3.746, 2.779, 19.123], [5.835, 3.862, 19.445], [7.69, 6.582, 23.608], [3.824, 8.58, 15.704], [8.969, 6.696, 17.018], [0.475, 5.032, 19.993], [0.939, 10.161, 19.895], [9.442, 8.985, 21.595], [5.942, 8.983, 21.592], [5.858, 9.202, 19.461], [9.443, 7.732, 23.18], [4.193, 6.58, 23.597], [4.231, 5.038, 20.046], [9.444, 3.735, 21.594], [9.414, 1.342, 18.79], [2.443, 7.727, 23.171], [2.443, 8.98, 21.587], [9.444, 2.478, 23.176], [5.944, 1.011, 21.784], [5.944, 2.476, 23.18], [2.667, 1.037, 18.999], [-0.034, 7.757, 19.323], [7.694, 1.329, 23.602], [0.692, 10.394, 22.074], [2.443, 2.477, 23.18], [9.094, 6.251, 19.011], [1.216, 2.603, 19.423], [7.692, 9.024, 23.548], [1.944, 8.045, 19.539], [4.192, 9.022, 23.545], [7.695, 3.77, 23.55], [4.192, 5.139, 22.077], [5.944, 6.258, 21.786], [7.693, 5.146, 22.08], [9.552, 4.347, 17.949], [6.143, 4.816, 17.803], [6.291, 9.737, 17.53], [0.695, 9.022, 23.546], [4.194, 10.393, 22.074], [3.92, 11.198, 17.464], [5.773, 1.342, 17.133], [0.695, 6.581, 23.604], [8.309, 0.43, 13.912], [5.938, 3.732, 21.599], [5.74, 0.594, 14.94], [2.658, 3.928, 14.248], [1.33, 0.834, 17.298], [2.45, 8.823, 17.895], [9.574, 5.114, 16.222], [2.019, 3.301, 16.65], [7.914, 4.249, 13.548], [0.793, 5.358, 15.665], [1.031, 0.295, 10.517], [4.241, 2.11, 14.446], [5.286, 9.143, 14.588], [2.603, 1.144, 15.066], [2.78, 0.506, 11.156], [9.458, 0.994, 16.829], [10.126, 1.348, 13.462], [6.885, 2.724, 13.866], [2.771, 10.046, 16.332], [4.17, 10.346, 19.965]]}, "run_times": ["melt and quench of 2 cells with the learned potential PET-MAD, 64 runs (161 atoms): 2,047 to 5,762 s each on 4 vCPUs (AMD EPYC, Intel Xeon).", "r²SCAN relaxation, 128 runs (161 atoms): 95 to 1,109 s each on 16 vCPUs (AMD EPYC, Intel Xeon).", "HSE06 single point, 4 runs (161 atoms): 437 to 727 s each on 16 vCPUs (AMD EPYC, Intel Xeon)."]}